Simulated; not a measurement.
{"formula": "MgNiAs2O7", "space_group": "P2_1/c", "property": "electric field gradients and quadrupole couplings", "method": {"name": "r²SCAN+U (U = 2.4 eV on Ni)", "program": "our DFT code", "known_error": "In our tests on 74 crystals, none a known magnet or with a U, 83 quadrupole couplings lay typically 10% from the measured ones, but small ones can be far off, and in four salts with nearly degenerate d orbitals Fe's Mössbauer splittings were mostly 1.6 to 3 times too large."}, "notes": ["The gradients are for atoms at rest. Vzz is the tensor's principal value of largest size. A coupling is the size of eQVzz/h, for the isotope's tabulated quadrupole moment Q (Stone, IAEA, INDC(NDS)-0833, 2021). A site's number counts its element's sites in the structure's order.", "The gradient at Ni is less sure than the known error says. In our repeats of gradients over 0.3 × 10²¹ V/m² that passed our other checks, our DFT code's and VASP's sizes differed by over a quarter at 17 of 48 sites of Ni and 12 of 44 of Ir, against 4% of all others.", "The gradients are those of the magnetic state, whose order, uneven filling of the orbitals or slight distortion can give a site a gradient or an asymmetry that the structure's symmetry forbids. Where it makes a site's atoms differ, the largest is given. An NQR line leaves out the hyperfine field of that order, which would split it.", "The remaining notes are on the crystal's structure and ground state.", "In our tests on oxides of divalent Mn or Ni, the gap in r²SCAN with a U was mostly too narrow, by up to 1.8 eV.", "r²SCAN+U can choose the wrong magnetic order, or give one to a crystal that really has none."], "caution": "Some of these results are doubtful; see the notes after them.", "structure": {"cell": {"a": 7.17, "b": 8.498, "c": 9.542, "beta": 114.28}, "sites": [["Mg", "4e", 0.234, 0.0686, 0.1115], ["Ni", "4e", 0.3105, 0.0648, 0.6784], ["As", "4e", 0.0501, 0.7346, 0.7357], ["As", "4e", 0.474, 0.7234, 0.037], ["O", "4e", 0.0187, 0.5941, 0.6054], ["O", "4e", 0.1486, 0.2456, 0.7143], ["O", "4e", 0.117, 0.5931, 0.1917], ["O", "4e", 0.2371, 0.6596, 0.9064], ["O", "4e", 0.3697, 0.239, 0.5537], ["O", "4e", 0.4498, 0.6029, 0.6121], ["O", "4e", 0.4757, 0.0749, 0.3376]], "relaxed_in": "r²SCAN+U (U = 2.4 eV on Ni)", "starting_structure": "a calculated one from the Materials Project"}, "values": {"sites": {"Mg": {"Vzz_1e21_V_per_m2": -0.8, "asymmetry": 0.9, "isotope": "25Mg", "quadrupole_coupling_size_MHz": 3.84, "highest_NQR_line_MHz": 1.03}, "Ni": {"Vzz_1e21_V_per_m2": 6.86, "asymmetry": 0.35, "isotope": "61Ni", "quadrupole_coupling_size_MHz": 26.9, "highest_NQR_line_MHz": 13.7}, "As1": {"Vzz_1e21_V_per_m2": 13.4, "asymmetry": 0.2, "Vzz_axis": "towards a neighbouring O", "isotope": "75As", "quadrupole_coupling_size_MHz": 101, "highest_NQR_line_MHz": 50.8}, "As2": {"Vzz_1e21_V_per_m2": 11.6, "asymmetry": 0.24, "Vzz_axis": "towards a neighbouring O", "isotope": "75As", "quadrupole_coupling_size_MHz": 87.4, "highest_NQR_line_MHz": 44.1}, "O1": {"Vzz_1e21_V_per_m2": 13.5, "asymmetry": 0.36, "isotope": "17O", "quadrupole_coupling_size_MHz": 8.33, "highest_NQR_line_MHz": 2.44}, "O2": {"Vzz_1e21_V_per_m2": 13.3, "asymmetry": 0.33, "isotope": "17O", "quadrupole_coupling_size_MHz": 8.24, "highest_NQR_line_MHz": 2.42}, "O3": {"Vzz_1e21_V_per_m2": 15.2, "asymmetry": 0.24, "isotope": "17O", "quadrupole_coupling_size_MHz": 9.39, "highest_NQR_line_MHz": 2.78}, "O4": {"Vzz_1e21_V_per_m2": 14.9, "asymmetry": 0.58, "isotope": "17O", "quadrupole_coupling_size_MHz": 9.19, "highest_NQR_line_MHz": 2.61}, "O5": {"Vzz_1e21_V_per_m2": 13.6, "asymmetry": 0.3, "isotope": "17O", "quadrupole_coupling_size_MHz": 8.41, "highest_NQR_line_MHz": 2.48}, "O6": {"Vzz_1e21_V_per_m2": 13.1, "asymmetry": 0.57, "isotope": "17O", "quadrupole_coupling_size_MHz": 8.11, "highest_NQR_line_MHz": 2.3}, "O7": {"Vzz_1e21_V_per_m2": 14.0, "asymmetry": 0.33, "isotope": "17O", "quadrupole_coupling_size_MHz": 8.64, "highest_NQR_line_MHz": 2.54}}}, "ground_state": {"method": "r²SCAN+U", "program": "our DFT code", "energy_above_hull_meV_per_atom": 14, "magnetic_order": "antiferromagnetic"}, "notes_on_the_results": {"notes": ["By Löwdin's projections, As1's p orbital along the axis of Vzz holds 0.66 electrons, and the two across it 0.66 each on average; As2's p orbital along the axis of Vzz holds 0.65 electrons, and the two across it 0.66 each on average. These counts move charge from anions to cations, so they compare only between sites with like neighbours, and to about 0.03 electron. In our tests an imbalance of under 0.2 electron followed the gradient poorly.", "Where the asymmetry is near 1, Vzz's sign and axis say little."]}, "run_times": {"this_property": ["Our DFT code, r²SCAN+U single point with electric field gradients (44 atoms, 72 k-points, spin-polarised): 3.3 min on 16 vCPUs (AMD EPYC).", "Our DFT code, r²SCAN+U single point (44 atoms, 72 k-points, spin-polarised): 3.8 min on 16 vCPUs (AMD EPYC).", "Together these used 1.9 vCPU-hours."]}}